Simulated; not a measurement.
{"formula": "BaMnO3", "space_group": "P6_3/mmc", "property": "the gap and the moments in a hybrid functional", "method": {"name": "a hybrid functional, starting from the crystal as relaxed in r²SCAN+U (U = 1.7 eV on Mn)", "program": "dft", "settings": {"hybrid": "r2SCAN0"}, "run_in": "r²SCAN0", "as_run": ["The DFT code calculated the crystal as relaxed in r²SCAN+U, with no atom moved and in its magnetic order, in r²SCAN0, which has 25% exact exchange at every range, with the rest of exchange and correlation from r²SCAN."], "in_general": "Bands and any moments are made self-consistent in the hybrid from the ground state's magnetic order, with atoms held and without spin–orbit coupling. The less a crystal screens, the more exact exchange it needs. In our tests against 125 nonmagnetic solids' measured gaps, HSE06 was mostly nearer where PBE0 gave under 5 eV, which averaged 0.5 too wide. PBE0 was nearer above. Beyond 6.5 eV both fell short. The DFT code gives the levels and the moments, and our own scripts find the band edges among them."}, "notes": ["The DFT code calculated the crystal as relaxed in r²SCAN+U, with no atom moved and in its magnetic order, in r²SCAN0, which has 25% exact exchange at every range, with the rest of exchange and correlation from r²SCAN."], "values": {"band_gap_by_r²SCAN0_in_eV": 4.92}, "structure": {"cell": {"a": 5.715, "c": 4.842}, "sites": [["Ba", "2c", "1/3", "2/3", 0.25], ["Mn", "2a", 0, 0, 0], ["O", "6h", 0.8517, 0.7034, 0.25]], "relaxed_in": "r²SCAN+U (U = 1.7 eV on Mn)", "starting_structure": "a calculated one from the Materials Project"}, "notes_on_the_results": {"notes": ["Band gap (r²SCAN0): 4.92 eV, direct. That is in the zone of the magnetic cell, which is twice as large as the crystal's primitive cell and folds its bands. r²SCAN+U's own gap is 2.75 eV, and direct.", "Moments in r²SCAN0: Mn 2.64 (2.54 before) μB, with a net moment of 0.00 μB per formula unit."]}, "run_times": {"this_calculation": ["r²SCAN0 single point (20 atoms, 32 k-points, spin-polarised): 54 s on 16 vCPUs (Intel Xeon)."]}}